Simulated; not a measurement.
{"formula": "CsFe(SeO4)2", "space_group": "P-3m1", "property": "effective masses", "method": {"name": "r²SCAN+U without spin–orbit coupling or phonons, as the bare bands' conductivity masses, averaged over each edge's carriers at 300 K", "program": "The DFT code and BoltzTraP2 26.3.1"}, "notes": ["A carrier's mass is the harmonic mean over directions.", "The distance to the next band is the least at one k-point, among the states within 0.1 eV of the edge.", "The masses are averaged over magnetic domains.", "The moments are held in their order, which a real crystal may have lost at 300 K. Another order, even of nearly the same energy, can halve or double a heavy mass.", "Values are capped at 50 mₑ. A heavier mass is only rough, and the interpolation's noise can make it far too light.", "These masses can depend strongly on the U, and with the same U two codes differed by a quarter in one of our tests. Real carriers in such a crystal may hop as small polarons, which are left out.", "The remaining notes are on the crystal's structure and ground state.", "In our tests on oxides, the gap in r²SCAN with a U missed measured ones by 0.5 eV on average, and was about as often too wide as too narrow.", "r²SCAN+U can choose the wrong magnetic order, or give one to a crystal that really has none."], "caution": "Some of these results are doubtful; see the notes after them.", "values": {"electron_mass_mₑ": 3.0, "electron_masses_by_direction_mₑ": {"in the ab plane": 2.0, "along c": "over 50"}, "electron_density_of_states_mass_mₑ": 6.0, "effective_density_of_conduction_states_at_300_K_per_cm3": 3.7e+20, "distance_to_the_next_conduction_band_of_its_spin_eV": 0.13, "hole_mass_mₑ": 6.8, "hole_masses_by_direction_mₑ": {"in the ab plane": 6.0, "along c": 9.3}, "hole_density_of_states_mass_mₑ": 10, "effective_density_of_valence_states_at_300_K_per_cm3": 8.2e+20, "distance_to_the_next_valence_band_of_its_spin_eV": 0.0}, "structure": {"cell": {"a": 5.412, "c": 8.556}, "sites": [["Cs", "1a", 0, 0, 0], ["Fe", "1b", 0, 0, 0.5], ["Se", "2d", "1/3", "2/3", 0.295], ["O", "2d", "1/3", "2/3", 0.1063], ["O", "6i", 0.1672, 0.8328, 0.3569]], "relaxed_in": "r²SCAN+U (U = 2.5 eV on Fe)", "starting_structure": "a calculated one from the Materials Cloud three-dimensional crystals database, as copied in the data set Massive Atomic Diversity"}, "ground_state": {"method": "r²SCAN+U", "program": "dft", "energy_above_hull_meV_per_atom": 46, "magnetic_order": "antiferromagnetic"}, "notes_on_the_results": {"notes": ["Electrons: 1.99 mₑ in the ab plane and 1100 along c, with a harmonic mean of 2.98. Their density-of-states mass, with all bands and valleys, is 6.00 mₑ. At the edge's own wavevector, the next band of its spin lies 0.18 eV higher. Among the states within 0.1 eV of the edge, that vertical distance falls to about 0.13 eV.", "The magnetic cell is twice as large as the crystal's primitive cell. That folds the bands, so the next band can be the same one, brought from another wavevector.", "The remaining notes are on the crystal's structure and ground state.", "The crystal lies 46 meV per atom above another structure of this formula, one from Alexandria in space group R-3.", "A non-collinear magnetic order, of which none was calculated, is likely to be lower."], "on_the_method": {"known_error": "We have no test on magnets or on bands as narrow as its holes', whose masses depend strongly on the functional and the U, and whose real carriers often hop as small polarons."}}, "run_times": {"this_property": ["r²SCAN+U single point with band energies, 5 runs (24 atoms, 120 k-points, spin-polarised): from 32 s (bands at 46 k-points) to 3.5 min (bands at 255 k-points) on 16 vCPUs, summing to 10 min.", "BoltzTraP2, band interpolation and Boltzmann transport (24 atoms, 24 bands, 537 irreducible k-points): 8 s on 4 vCPUs (Intel Xeon).", "Together these used 2.8 vCPU-hours."]}}